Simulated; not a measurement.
{"material": "amorphous AlLuO₃ on InAs", "family": "amorphous insulators on silicon, germanium and other cubic channels", "design": {"channel": "InAs", "host": "Al", "guest": "Lu", "share": 0.5, "nitrogen": 0}, "what": "one cell of amorphous AlLuO₃", "formula": "Al22Lu22O66", "method": "Quenched from the melt with the learned potential PET-MAD, which also gave the vibrations, and relaxed with its cell in r²SCAN (our DFT code). The gap with vibrations is from one snapshot, so its difference from the gap at rest is noisy. A gap is at Γ. It passes over one filled level for every 20 anions, and up to as many empty ones that are spread over fewer than ten atoms. The optical permittivity is from r²SCAN in VASP.", "check_against_measurements": {"summary": "This method failed its check, against internal photoemission from one group on 12 channels and photoemission from seven groups on silicon. Between channels, a change in the insulator's conduction edge over the channel's valence edge was 0.68 eV off (root mean square), where 0.5 was allowed and predicting no change gives 0.70. A change of insulator was 0.69 eV off for electrons, against 0.64, and 0.87 for holes, against 0.92. Without silica, both were about twice as far off as predicting no change. Against internal photoemission, the conduction edges of insulators other than silica lay 0.5 eV too low on silicon, on average, and 0.5 eV too high on germanium. Barriers for holes were 0.7 eV too high on average, and Al₂O₃'s and HfO₂'s on silicon 0.9 to 2.3 eV too high. Nine of the alloy channels weren't compared, SiGe among them. The channel's gap, which the barrier for electrons subtracts, is unchecked, as are the density, the permittivity and the bonds.", "properties": {}}, "caveats": ["By our own rule, a cell is partly crystallised if its cations' strongest Bragg peak is over half a perfect crystal's. Glassy ones have 0.15 to 0.4 of it, and some lie between.", "The hybrid's gaps of these glasses can miss those of real films by about 2 eV either way. Silica's is 9.9 eV against a measured 8.9 (Afanas'ev and Stesmans, 2000)."], "quench_ps": 13.8, "partly_crystallised": false, "density_g_cm3": 6.673, "optical_permittivity_zz": 3.278, "gap_ev": {"r2scan": 4.211, "hse06": 5.375, "dielectric_dependent_pbe0": 6.649, "dielectric_dependent_pbe0_with_vibrations": 6.484}, "cations": {"Al": {"anions_around": 4.364, "median_bond_angstrom": 1.788}, "Lu": {"anions_around": 6.545, "median_bond_angstrom": 2.267}}, "largest_force_left_ev_angstrom": 0.044, "structure_from_learned_potential": {"lattice_angstrom": [[11.107, 0.0, 0.0], [0.0, 11.107, 0.0], [0.0, 0.0, 11.107]], "sites_fractional": [["O", 0.8054, 0.7886, 0.0482], ["Lu", 0.8949, 0.7283, 0.8889], ["O", 0.8926, 0.0852, 0.4507], ["O", 0.6461, 0.181, 0.2437], ["O", 0.0326, 0.6543, 0.9929], ["Lu", 0.4981, 0.2549, 0.3486], ["Lu", 0.4723, 0.9119, 0.5059], ["Lu", 0.7359, 0.0229, 0.3356], ["Al", 0.575, 0.133, 0.607], ["O", 0.2639, 0.2518, 0.6863], ["Al", 0.3797, 0.5302, 0.4009], ["O", 0.1989, 0.2714, 0.1626], ["O", 0.6192, 0.3926, 0.4046], ["O", 0.0932, 0.4382, 0.6802], ["O", 0.3133, 0.5306, 0.8027], ["O", 0.7562, 0.6681, 0.4293], ["Al", 0.1739, 0.4858, 0.5475], ["O", 0.9975, 0.3943, 0.913], ["Lu", 0.2776, 0.0188, 0.3071], ["O", 0.4088, 0.8819, 0.3316], ["Al", 0.824, 0.8096, 0.4568], ["Al", 0.6224, 0.6462, 0.5095], ["Al", 0.0371, 0.9859, 0.8574], ["O", 0.9973, 0.6262, 0.2481], ["O", 0.0914, 0.0242, 0.7082], ["O", 0.4132, 0.1301, 0.1884], ["O", 0.1072, 0.1326, 0.3367], ["Al", 0.5968, 0.2798, 0.9223], ["O", 0.5577, 0.0828, 0.4487], ["O", 0.5391, 0.9999, 0.6853], ["Lu", 0.276, 0.9382, 0.7364], ["Al", 0.105, 0.6391, 0.1316], ["O", 0.6027, 0.5467, 0.6355], ["O", 0.3639, 0.4063, 0.3051], ["O", 0.6271, 0.6464, 0.1905], ["Lu", 0.5968, 0.5499, 0.0233], ["O", 0.8073, 0.4307, 0.7331], ["Al", 0.558, 0.0861, 0.1466], ["O", 0.3784, 0.7978, 0.806], ["O", 0.9728, 0.3079, 0.1472], ["Al", 0.2412, 0.8695, 0.0384], ["O", 0.3669, 0.0547, 0.8696], ["O", 0.5821, 0.4321, 0.848], ["O", 0.2149, 0.7515, 0.1378], ["Lu", 0.0311, 0.1189, 0.1541], ["Al", 0.9343, 0.4115, 0.6323], ["Al", 0.1889, 0.2781, 0.3299], ["Al", 0.0048, 0.6799, 0.6054], ["O", 0.2062, 0.0056, 0.1233], ["O", 0.7201, 0.1859, 0.61], ["O", 0.6043, 0.9136, 0.8856], ["Lu", 0.4206, 0.734, 0.2045], ["O", 0.3216, 0.0333, 0.5667], ["Al", 0.2306, 0.7511, 0.448], ["Lu", 0.7762, 0.2977, 0.1616], ["O", 0.1355, 0.6418, 0.5203], ["O", 0.9302, 0.5515, 0.551], ["O", 0.319, 0.7903, 0.5766], ["Lu", 0.3537, 0.422, 0.114], ["O", 0.2991, 0.6524, 0.3432], ["O", 0.75, 0.3108, 0.9717], ["O", 0.8874, 0.9301, 0.8604], ["O", 0.7726, 0.7007, 0.733], ["Lu", 0.4118, 0.6531, 0.6897], ["Al", 0.6306, 0.5049, 0.284], ["O", 0.4055, 0.8503, 0.0416], ["O", 0.1617, 0.8866, 0.4018], ["O", 0.7173, 0.9102, 0.514], ["O", 0.9526, 0.8197, 0.5489], ["O", 0.3328, 0.5011, 0.5491], ["Lu", 0.1001, 0.2415, 0.7852], ["O", 0.1589, 0.8925, 0.9031], ["Al", 0.0937, 0.3591, 0.0516], ["Lu", 0.6634, 0.372, 0.5847], ["O", 0.5663, 0.6695, 0.8626], ["O", 0.482, 0.2625, 0.573], ["Lu", 0.7557, 0.9656, 0.0241], ["O", 0.7787, 0.5574, 0.9254], ["O", 0.3097, 0.2064, 0.4073], ["O", 0.1684, 0.4963, 0.0869], ["Lu", 0.1305, 0.5473, 0.8598], ["Lu", 0.3856, 0.3564, 0.8002], ["O", 0.6309, 0.9514, 0.1768], ["O", 0.5555, 0.2032, 0.7861], ["Al", 0.6817, 0.5725, 0.7824], ["O", 0.5589, 0.7623, 0.5956], ["Lu", 0.9438, 0.4865, 0.3688], ["O", 0.1216, 0.3972, 0.418], ["O", 0.8506, 0.3511, 0.4952], ["O", 0.5961, 0.12, 0.9939], ["O", 0.2153, 0.3191, 0.9313], ["O", 0.0376, 0.6788, 0.7568], ["Al", 0.3354, 0.1905, 0.5627], ["Al", 0.8613, 0.2004, 0.5477], ["Lu", 0.0492, 0.9931, 0.5088], ["Al", 0.4893, 0.8013, 0.9147], ["O", 0.5777, 0.4075, 0.1613], ["Al", 0.5258, 0.0556, 0.847], ["O", 0.8465, 0.0863, 0.1527], ["Lu", 0.8147, 0.7008, 0.2108], ["O", 0.4409, 0.3006, 0.9814], ["O", 0.0625, 0.1208, 0.9447], ["O", 0.7904, 0.4782, 0.2503], ["Lu", 0.2994, 0.1541, 0.022], ["Al", 0.8404, 0.4145, 0.891], ["O", 0.4186, 0.5893, 0.0725], ["O", 0.8457, 0.8613, 0.3109], ["Lu", 0.6916, 0.8668, 0.7016], ["O", 0.9591, 0.2464, 0.661], ["O", 0.5252, 0.5975, 0.3911]]}, "structure_after_r2scan": {"lattice_angstrom": [[11.171, -0.022, 0.044], [-0.022, 11.369, -0.197], [0.044, -0.197, 10.778]], "sites_fractional": [["O", 0.8088, 0.7932, 0.0488], ["Lu", 0.9006, 0.7299, 0.8882], ["O", 0.8883, 0.0822, 0.4502], ["O", 0.6453, 0.1815, 0.2449], ["O", 0.0298, 0.6502, 0.9964], ["Lu", 0.4982, 0.2583, 0.3514], ["Lu", 0.4839, 0.9117, 0.5089], ["Lu", 0.7322, 0.0231, 0.3371], ["Al", 0.578, 0.1383, 0.6153], ["O", 0.2621, 0.2502, 0.6907], ["Al", 0.3816, 0.532, 0.4001], ["O", 0.1923, 0.2676, 0.1683], ["O", 0.6211, 0.3954, 0.403], ["O", 0.093, 0.4401, 0.678], ["O", 0.3114, 0.5327, 0.8072], ["O", 0.7546, 0.6732, 0.4261], ["Al", 0.1724, 0.4934, 0.5452], ["O", 0.9916, 0.3932, 0.9187], ["Lu", 0.2829, 0.0165, 0.3118], ["O", 0.4096, 0.8806, 0.3327], ["Al", 0.8216, 0.8114, 0.4514], ["Al", 0.6247, 0.6485, 0.5109], ["Al", 0.0369, 0.9865, 0.8564], ["O", 0.9945, 0.6288, 0.2544], ["O", 0.092, 0.0245, 0.7049], ["O", 0.4119, 0.1286, 0.1866], ["O", 0.108, 0.1275, 0.3474], ["Al", 0.5922, 0.2786, 0.9199], ["O", 0.56, 0.0846, 0.451], ["O", 0.5558, 0.0003, 0.6868], ["Lu", 0.2756, 0.9318, 0.7331], ["Al", 0.1044, 0.6408, 0.1376], ["O", 0.6065, 0.5506, 0.6355], ["O", 0.37, 0.4044, 0.3068], ["O", 0.6255, 0.6436, 0.1863], ["Lu", 0.5885, 0.5421, 0.0185], ["O", 0.8124, 0.4367, 0.7263], ["Al", 0.5569, 0.0871, 0.1453], ["O", 0.3772, 0.7986, 0.8096], ["O", 0.9692, 0.3137, 0.1659], ["Al", 0.2401, 0.8681, 0.0391], ["O", 0.3693, 0.0459, 0.8721], ["O", 0.5773, 0.4247, 0.8399], ["O", 0.2125, 0.7522, 0.1369], ["Lu", 0.0301, 0.1212, 0.1602], ["Al", 0.9385, 0.4123, 0.6214], ["Al", 0.1873, 0.2699, 0.3382], ["Al", 0.0008, 0.6785, 0.5963], ["O", 0.2053, 0.0043, 0.1255], ["O", 0.7217, 0.1947, 0.6115], ["O", 0.6048, 0.9122, 0.8888], ["Lu", 0.4218, 0.7312, 0.2036], ["O", 0.3363, 0.0342, 0.5725], ["Al", 0.2341, 0.7529, 0.4484], ["Lu", 0.7689, 0.2982, 0.16], ["O", 0.1386, 0.6466, 0.5191], ["O", 0.9378, 0.5461, 0.5366], ["O", 0.3246, 0.7927, 0.5778], ["Lu", 0.3429, 0.4198, 0.1141], ["O", 0.3029, 0.651, 0.3415], ["O", 0.7468, 0.3135, 0.964], ["O", 0.8877, 0.9295, 0.8542], ["O", 0.776, 0.7044, 0.7323], ["Lu", 0.4124, 0.653, 0.6919], ["Al", 0.6304, 0.5043, 0.2819], ["O", 0.4039, 0.8474, 0.0466], ["O", 0.1662, 0.8859, 0.4067], ["O", 0.7137, 0.9102, 0.5102], ["O", 0.9475, 0.8184, 0.5489], ["O", 0.3307, 0.5086, 0.5514], ["Lu", 0.0968, 0.2407, 0.7872], ["O", 0.1539, 0.8915, 0.9018], ["Al", 0.0869, 0.3611, 0.0593], ["Lu", 0.6645, 0.3754, 0.5877], ["O", 0.5635, 0.6688, 0.8646], ["O", 0.4827, 0.2659, 0.5752], ["Lu", 0.758, 0.9631, 0.0254], ["O", 0.7752, 0.5598, 0.925], ["O", 0.3111, 0.2041, 0.4101], ["O", 0.1602, 0.4952, 0.103], ["Lu", 0.1265, 0.544, 0.8572], ["Lu", 0.3836, 0.3625, 0.7981], ["O", 0.6283, 0.956, 0.1743], ["O", 0.5494, 0.1967, 0.783], ["Al", 0.686, 0.5836, 0.7803], ["O", 0.5628, 0.7633, 0.6021], ["Lu", 0.9504, 0.4719, 0.3472], ["O", 0.1261, 0.3958, 0.4172], ["O", 0.8539, 0.3468, 0.4835], ["O", 0.5988, 0.1231, 0.9913], ["O", 0.2093, 0.3231, 0.9382], ["O", 0.0368, 0.6737, 0.7521], ["Al", 0.3399, 0.1871, 0.5677], ["Al", 0.8611, 0.2041, 0.5432], ["Lu", 0.043, 0.9906, 0.5064], ["Al", 0.4912, 0.8034, 0.9161], ["O", 0.5815, 0.4041, 0.1554], ["Al", 0.527, 0.0527, 0.8484], ["O", 0.8475, 0.0888, 0.1515], ["Lu", 0.8145, 0.6949, 0.207], ["O", 0.4352, 0.2975, 0.9798], ["O", 0.0644, 0.1204, 0.9475], ["O", 0.7886, 0.481, 0.2428], ["Lu", 0.2952, 0.1524, 0.0214], ["Al", 0.8371, 0.418, 0.8882], ["O", 0.4123, 0.5805, 0.0751], ["O", 0.8432, 0.8619, 0.3041], ["Lu", 0.7042, 0.8718, 0.7041], ["O", 0.9619, 0.2517, 0.6561], ["O", 0.5266, 0.5957, 0.3921]]}, "run_times": ["r²SCAN and HSE06 on the channel's crystal in our DFT code (8 atoms): 52 s on 16 vCPUs (AMD EPYC).", "melt, quench and vibrations of the glass with PET-MAD, 6 runs (110 atoms): 2,992 to 3,443 s each on 4 vCPUs (AMD EPYC).", "r²SCAN relaxation of the glass in our DFT code, 6 runs (110 atoms): 153 to 963 s each on 16 vCPUs (AMD EPYC, Intel Xeon).", "levels of the glass in our DFT code, once with HSE06 and twice with dielectric-dependent PBE0, 6 runs (110 atoms): 305 to 1,086 s each on 16 vCPUs (AMD EPYC, Intel Xeon).", "melt and quench of the insulator on the channel with PET-MAD, 10 runs (265 atoms): 552 to 3,161 s each on 16 vCPUs (AMD EPYC, Intel Xeon).", "r²SCAN relaxation of the stack in our DFT code, 10 runs (265 atoms): 304 to 1,078 s each on 16 vCPUs (AMD EPYC, Intel Xeon)."]}